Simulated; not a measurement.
{"formula": "ZnAl2Se3S", "space_group": "P1", "property": "phonon spectrum", "method": {"name": "harmonic phonons by finite displacements in r²SCAN", "program": "The DFT code for the forces and phonopy 4.13 for the dynamical matrices, with our own scripts for the force constants, their interpolation and the sums", "known_error": "In our tests of r²SCAN on insulators without moments, the highest optical frequency at Γ, without any longitudinal shift, was typically 1.3% from the measured one (91 crystals) and the entropy at 298 K 1.2% (62), with nine in ten within about 6 and 4%, but one soft polar mode was 30% too low. Those tests had phonopy's usual interpolation, and not this one, which hasn't been tested against measurement. It's least sure for the softest sound waves, which it can make too stiff or too soft, and so for the displacements, above all in layers, chains or molecules."}, "notes": ["The force constants are from frozen waves at 8 distinct wavevectors, on a superlattice that is at least 11 Å across.", "The LO–TO splitting is from Born charges and ε∞ found by perturbation theory with r²SCAN.", "The optical frequencies at Γ are without the shift of the longitudinal modes.", "The sums over the modes are given whether or not the crystal survives to each temperature, and leave out anharmonicity and thermal expansion.", "An instability between the calculated wavevectors could be missed, as could a weak one to a uniform strain.", "The Debye temperature is that of a Debye spectrum with the same mean frequency, and can lie far from the usual one, which rests on the sound waves.", "Wavevectors q are in the reciprocal axes of the conventional cell.", "The remaining notes are on the crystal's structure and ground state.", "The gap in r²SCAN is typically 20 to 30% too narrow, by our tests."], "values": {"has_imaginary_modes": false, "highest_frequency_cm-1": 458, "optical_frequencies_at_gamma_cm-1": [88, 95, 108, 131, 141, 145, 177, 197, 201, 210, 248, 276, 332, 341, 368, 375, 414, 417], "highest_longitudinal_frequency_at_gamma_cm-1": 458, "frequencies_at_zone_boundary_cm-1": {"q = (0, 1/2, 0)": [56, 76, 84, 92, 103, 106, 116, 133, 153, 169, 194, 201, 214, 234, 275, 332, 361, 363, 383, 414, 443], "q = (1/2, 0, 1/2)": [56, 76, 82, 91, 102, 111, 116, 136, 149, 172, 194, 204, 216, 224, 279, 332, 340, 365, 394, 421, 440], "q = (1/2, 1/2, 0)": [58, 63, 76, 80, 86, 94, 116, 119, 169, 187, 195, 204, 211, 238, 280, 334, 358, 370, 389, 422, 426], "q = (0, 1/2, 1/2)": [60, 77, 80, 85, 101, 105, 125, 134, 150, 171, 188, 206, 211, 238, 277, 331, 360, 368, 378, 421, 434], "q = (1/2, 0, 0)": [61, 78, 80, 91, 103, 106, 111, 136, 148, 168, 192, 199, 215, 244, 274, 339, 349, 364, 393, 416, 433], "q = (1/2, 1/2, 1/2)": [61, 65, 71, 73, 84, 102, 109, 139, 148, 185, 197, 203, 221, 241, 274, 334, 361, 371, 376, 427, 429], "q = (0, 0, 1/2)": [68, 73, 85, 86, 95, 105, 106, 120, 139, 172, 197, 205, 214, 229, 278, 333, 354, 380, 401, 428, 442]}, "dispersion_cm-1": {"(ζ, 0, 0)": {"ζ = 0": [0, 0, 0, 89, 95, 108, 131, 142, 146, 177, 201, 204, 210, 248, 278, 339, 351, 368, 396, 415, 429], "ζ = 1/8*": [21, 27, 36, 90, 97, 106, 128, 139, 146, 177, 199, 205, 210, 248, 277, 339, 351, 368, 395, 415, 430], "ζ = 1/4*": [40, 51, 67, 89, 96, 105, 122, 136, 147, 176, 197, 203, 211, 247, 276, 339, 350, 367, 393, 415, 431], "ζ = 3/8*": [55, 69, 83, 89, 97, 107, 116, 135, 147, 172, 193, 200, 214, 245, 275, 339, 349, 365, 393, 415, 432], "ζ = 1/2": [61, 78, 80, 91, 103, 106, 111, 136, 148, 168, 192, 199, 215, 244, 274, 339, 349, 364, 393, 416, 433]}, "(0, ζ, 0)": {"ζ = 0": [0, 0, 0, 88, 97, 108, 131, 142, 145, 177, 198, 206, 210, 248, 277, 334, 353, 369, 383, 415, 443], "ζ = 1/8*": [20, 28, 38, 88, 98, 106, 129, 137, 148, 177, 197, 204, 212, 246, 277, 334, 353, 370, 383, 415, 443], "ζ = 1/4*": [39, 52, 70, 86, 99, 103, 124, 133, 149, 176, 197, 202, 214, 241, 277, 333, 355, 369, 383, 414, 443], "ζ = 3/8*": [51, 70, 82, 91, 99, 104, 120, 132, 150, 173, 195, 201, 214, 236, 275, 333, 359, 365, 383, 414, 443], "ζ = 1/2": [56, 76, 84, 92, 103, 106, 116, 133, 153, 169, 194, 201, 214, 234, 275, 332, 361, 363, 383, 414, 443]}, "(0, 0, ζ)": {"ζ = 0": [0, 0, 0, 88, 95, 109, 131, 142, 146, 179, 197, 202, 213, 250, 277, 341, 360, 369, 376, 414, 441], "ζ = 1/8*": [23, 23, 33, 88, 95, 107, 128, 139, 145, 179, 197, 203, 213, 246, 278, 339, 359, 372, 380, 416, 441], "ζ = 1/4*": [44, 45, 63, 88, 95, 103, 120, 132, 142, 178, 198, 206, 211, 239, 279, 336, 356, 376, 389, 421, 441], "ζ = 3/8*": [61, 63, 81, 88, 94, 103, 111, 123, 140, 174, 197, 206, 212, 232, 279, 334, 354, 379, 398, 426, 442], "ζ = 1/2": [68, 73, 85, 86, 95, 105, 106, 120, 139, 172, 197, 205, 214, 229, 278, 333, 354, 380, 401, 428, 442]}}, "density_of_states": {"bin_width_cm-1": 25, "percent_of_modes": [0, 1, 8, 14, 10, 7, 4, 8, 9, 5, 0, 4, 0, 6, 8, 5, 5, 5, 0]}, "mean_frequency_cm-1": 214, "mean_frequency_by_element_cm-1": {"Zn": 142, "Al": 319, "Se": 153, "S": 257}, "debye_temperature_of_the_mean_frequency_K": 410, "widest_gap_cm-1": 50, "branch_groups": [{"branches": 14, "range_cm-1": [0, 251], "kinetic_energy_percent": {"Se": 58, "Zn": 20, "S": 11, "Al": 10}}, {"branches": 1, "range_cm-1": [273, 280], "kinetic_energy_percent": {"S": 65, "Zn": 15, "Se": 11, "Al": 10}}, {"branches": 4, "range_cm-1": [330, 402], "kinetic_energy_percent": {"Al": 80, "Se": 17}}, {"branches": 2, "range_cm-1": [414, 458], "kinetic_energy_percent": {"Al": 63, "S": 35}}], "zero_point_energy_meV_per_atom": 39.7, "vibrational_free_energy_meV_per_atom": {"50 K": 39, "100 K": 36, "200 K": 19, "298 K": -8, "600 K": -131, "1000 K": -353}, "vibrational_entropy_J_per_K_mol_atoms": {"50 K": 3.4, "100 K": 10.1, "200 K": 21.8, "298 K": 30.3, "600 K": 46.7, "1000 K": 59.2}, "isochoric_heat_capacity_J_per_K_mol_atoms": {"50 K": 6.5, "100 K": 13.3, "200 K": 20.0, "298 K": 22.4, "600 K": 24.2, "1000 K": 24.7}, "isochoric_specific_heat_at_298_K_J_per_g_K": 0.403, "mean_on_site_force_constant_N_per_m": {"Zn": 96, "Al": 182, "Se": 141, "S": 149}, "rms_displacement_along_one_axis_at_298_K_Å": {"Zn": 0.111, "Al": 0.097, "Se": 0.097, "S": 0.099}, "rms_displacement_along_one_axis_at_0_K_Å": {"Zn": 0.049, "Al": 0.052, "Se": 0.043, "S": 0.052}, "rms_displacement_by_axis_at_298_K_Å": {"Zn": {"a": 0.109, "b": 0.108, "c": 0.112}, "Al": {"a": 0.098, "b": 0.098, "c": 0.095}, "Se": {"a": 0.097, "b": 0.098, "c": 0.099}, "S": {"a": 0.1, "b": 0.098, "c": 0.094}}}, "structure": {"cell": {"a": 5.504, "b": 5.517, "c": 6.625, "alpha": 114.62, "beta": 113.78, "gamma": 90.62}, "sites": [["Zn", "1a", 0, 0, 0], ["Al", "1a", 0.5109, 0.5101, 0.9999], ["Al", "1a", 0.7537, 0.2659, 0.5098], ["Se", "1a", 0.1349, 0.1237, 0.7368], ["Se", "1a", 0.3843, 0.8765, 0.2668], ["Se", "1a", 0.8911, 0.4033, 0.2669], ["S", "1a", 0.63, 0.6201, 0.7523]], "relaxed_in": "r²SCAN", "starting_structure": "a calculated one from the Open Quantum Materials Database"}, "ground_state": {"method": "r²SCAN", "program": "dft", "energy_above_hull_meV_per_atom": 6, "magnetic_order": "none"}, "notes_on_the_results": {"notes": ["For the interpolation, each force constant, apart from the dipoles' part, which is summed by Ewald's method, is shared among its pair's periodic images, with weights that fall as the seventh power of their distance, and the shares are then adjusted to meet Born and Huang's conditions of rotational invariance and zero stress. That leaves the modes at the superlattice's own wavevectors as they were calculated.", "The zone's boundary is listed only where a wave doubles the cell. The softest mode there has 62% of its kinetic energy on Se, 24% on Zn and 11% on Al.", "The dispersion's lines are in the reciprocal axes of the conventional cell, and run from Γ up to the wave that doubles the primitive cell. A point with * is interpolated, which is least sure for the lowest branches, and can make a real mode imaginary, or an imaginary one real. At ζ = 0 the longitudinal modes have their shift for that direction."]}, "run_times": {"this_property": ["r²SCAN single point, 190 runs: from 15 s (7 atoms, 128 k-points) to 41 s (14 atoms, 64 k-points) on 4 vCPUs (AMD EPYC), summing to 90 min.", "r²SCAN DFPT permittivity and Born charges with their ground state (7 atoms, 4×4×4 k-mesh, further k-points of its own for the field's response): 17 s on 16 vCPUs (AMD EPYC).", "phonopy, phonon spectrum and thermal properties from given force constants (7 atoms): 3 s on 4 vCPUs (AMD EPYC).", "phonopy, phonon spectrum and thermal properties from given force constants (7 atoms): 17 s on 1 vCPU (Intel Xeon).", "phonopy, phonon density of states from given force constants (7 atoms): 7 s on 1 vCPU (Intel Xeon).", "phonopy, phonon dispersion from given force constants (7 atoms): 1 s on 1 vCPU (Intel Xeon).", "Together these used 6.1 vCPU-hours."]}}